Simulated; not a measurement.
{"formula": "CsCeMo2O8", "space_group": "P-3m1", "property": "electric field gradients and quadrupole couplings", "method": {"name": "r²SCAN+U (U = 1 eV on Ce and 2.7 eV on Mo)", "program": "dft", "known_error": "In our tests on 74 crystals, none a known magnet or with a U, 83 quadrupole couplings lay typically 10% from the measured ones, but small ones can be far off, and in four salts with nearly degenerate d orbitals Fe's Mössbauer splittings were mostly 1.6 to 3 times too large."}, "notes": ["The gradients are for atoms at rest. Vzz is the tensor's principal value of largest size. A coupling is the size of eQVzz/h, for the isotope's tabulated quadrupole moment Q (Stone, IAEA, INDC(NDS)-0833, 2021). A site's number counts its element's sites in the structure's order.", "Spin–orbit coupling is left out, which can move the gradients at and beside Ce. In our tests it moved some heavy elements' by next to nothing, and Bi's in Bi₂Se₃ by over half.", "The gradients are those of the magnetic state, whose order, uneven filling of the orbitals or slight distortion can give a site a gradient or an asymmetry that the structure's symmetry forbids. Where it makes a site's atoms differ, the largest is given. An NQR line leaves out the hyperfine field of that order, which would split it.", "The remaining notes are on the crystal's structure and ground state.", "In our tests on UO₂, CeO₂ and CeF₃, the gap in r²SCAN+U was about 1 to 3 eV too narrow (against the measured gaps in Chen and Kaltsoyannis, J. Phys. Chem. C 126, 11426, 2022; Lukens et al., Chemical Science, 2023; and Itoh et al., Journal of Luminescence, 2009).", "r²SCAN+U can choose the wrong magnetic order, or give one to a crystal that really has none."], "caution": "The crystal's structure or ground state is in some doubt; see the notes after the results.", "structure": {"cell": {"a": 6.131, "c": 8.32}, "sites": [["Cs", "1a", 0, 0, 0], ["Ce", "1b", 0, 0, 0.5], ["Mo", "2d", "1/3", "2/3", 0.2522], ["O", "2d", "1/3", "2/3", 0.0452], ["O", "6i", 0.1746, 0.8254, 0.3219]], "relaxed_in": "r²SCAN+U (U = 1 eV on Ce and 2.7 eV on Mo)", "starting_structure": "a calculated one from the Open Quantum Materials Database"}, "values": {"sites": {"Cs": {"Vzz_1e21_V_per_m2": -5.0, "asymmetry": 0.0, "isotope": "133Cs", "quadrupole_coupling_size_MHz": 0.415, "highest_NQR_line_MHz": 0.089}, "Ce": {"Vzz_1e21_V_per_m2": null}, "Mo": {"Vzz_1e21_V_per_m2": 0.57, "asymmetry": 0.0, "isotope": "95Mo", "quadrupole_coupling_size_MHz": 0.305, "highest_NQR_line_MHz": 0.092}, "O1": {"Vzz_1e21_V_per_m2": 0.46, "asymmetry": 0.0, "Vzz_axis": "along c (towards a neighbouring Mo)", "isotope": "17O", "quadrupole_coupling_size_MHz": 0.283, "highest_NQR_line_MHz": 0.085}, "O2": {"Vzz_1e21_V_per_m2": 2.34, "asymmetry": 0.43, "Vzz_axis": "towards a neighbouring Mo", "isotope": "17O", "quadrupole_coupling_size_MHz": 1.45, "highest_NQR_line_MHz": 0.421}}}, "ground_state": {"method": "r²SCAN+U", "program": "dft", "energy_above_hull_meV_per_atom": 32, "magnetic_order": "ferromagnetic", "kind_of_order_is_decided_in_this_method": false}, "notes_on_the_results": {"notes": ["In 10²¹ V/m², Vzz comes out as −8.88 (asymmetry 0.00) at Ce. That isn't given as a value, since the f shell may be partly filled, and this calculation can't be relied on for which of its orbitals are filled.", "By Löwdin's projections, O1's p orbital along the axis of Vzz holds 1.53 electrons, and the two across it 1.59 each on average; O2's p orbital along the axis of Vzz holds 1.54 electrons, and the two across it 1.66 each on average. These counts move charge from anions to cations, so they compare only between sites with like neighbours, and to about 0.03 electron. In our tests an imbalance of under 0.2 electron followed the gradient poorly.", "The remaining notes are on the crystal's structure and ground state.", "The crystal lies 32 meV per atom above another structure of this formula, one built by analogy with a form of CsNdMo₂O₈, in space group P2/c.", "The magnetic order is undecided, since the lowest states are too close to rank with confidence.", "The electrons with a U may settle in several states, and this is the lowest that a search found in this cell."]}, "run_times": {"this_property": ["r²SCAN+U single point with electric field gradients (12 atoms, 144 k-points, spin-polarised): 59 s on 4 vCPUs (Intel Xeon).", "r²SCAN+U single point (12 atoms, 144 k-points, spin-polarised): 66 s on 4 vCPUs (Intel Xeon).", "Together these used 8.3 vCPU-minutes."]}}